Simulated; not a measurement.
{"formula": "BiGaAsO6", "space_group": "P-31c", "property": "optical response and colour of a metal", "method": {"name": "r²SCAN", "program": "dft", "known_error": "In our tests on 21 metals, its reflectance near 633 nm missed the measured one by 4 percentage points in the median, but by 19 to 28 in copper, TiN and AuAl₂, and in an earlier test by 38 in VN."}, "notes": ["The spectrum is that of independent particles, without local fields or spin–orbit coupling. The free electrons' damping isn't calculated, but taken as 0.1 eV. The transitions between bands are smeared by 0.1 eV, and their lifetimes, which would smooth peaks and dips, are left out.", "A reflectance is a flat surface's at normal incidence, and the colour is that of its mirror reflection in daylight. They and ε are means over polarisations. The film is free-standing and has that mean ε, and the sunlight is AM1.5G. The sphere is far smaller than the wavelength, and a value for a range is a mean over photon energy. The dip is the lowest clear local minimum from 390 to 750 nm, and its place is only rough.", "The lowest plasmon is taken as the first energy at which ε₁ rises through zero with an ε₂ under 2, or under 5 if that zero is sharp. The strongest peak of energy loss can lie far higher. Over 8 eV ε₁ often grazes zero, so the plasmon can be many eV wide, and another zero could have counted. Its energy hasn't been tested against measurement."], "caution": "The crystal's structure or ground state is in some doubt; see the notes after the results.", "values": {"unscreened_plasma_energy_of_free_electrons_eV": 2.82, "least_unscreened_plasma_energy_over_polarisations_eV": 2.52, "polarisation_of_plasmon_and_onset": "along c", "lowest_plasmon_eV": 18.49, "interband_onset_eV": 1.06, "reflectance_percent": {"450 nm": 18, "550 nm": 17, "633 nm": 17, "650 nm": 16}, "permittivity_at_633_nm": {"ε1": 3.5, "ε2": 3.0}, "dip_in_reflectance": {"wavelength_nm": 720, "reflectance_percent": 15}, "interband_ε2": {"0.5 eV": 0.07, "0.75 eV": 0.03, "1 eV": 0.25, "1.25 eV": 1.7, "1.5 eV": 2.9, "2 eV": 2.9, "3 eV": 1.7, "5 eV": 0.77}, "colour_CIELAB": {"L*": 49, "a*": -5, "b*": 2, "C*": 5}, "sunlight_absorbed_by_an_opaque_piece_percent": 74, "daylight_through_a_10_nm_film_percent": 70, "width_of_hyperbolic_range_eV": 0.0, "absorption_of_a_small_sphere_in_water_um2_per_um3": {"400 to 700 nm": 16, "700 to 1350 nm": 12}, "mean_interband_ε2_from_800_to_2500_nm": 0.95}, "structure": {"cell": {"a": 5.019, "c": 9.413}, "sites": [["Bi", "2b", 0, 0, 0], ["Ga", "2c", "1/3", "2/3", 0.25], ["As", "2d", "2/3", "1/3", 0.25], ["O", "12i", 0.0184, 0.3771, 0.641]], "relaxed_in": "r²SCAN", "starting_structure": "a calculated one from the Alexandria database"}, "ground_state": {"method": "r²SCAN", "program": "dft", "energy_above_hull_meV_per_atom": 91, "magnetic_order": "none"}, "notes_on_the_results": {"notes": ["The free electrons' plasma energy is 2.82 eV (2.5 across c and 3.3 along c). The plasmon is given for light polarised along c, where the crystal conducts best. That polarisation's ε₁ first rises through zero at 1.44 eV, but with an ε₂ of 2.8 that is too damped to count as a plasmon. With such a loss a zero counts only if its width is under a fifth of its energy, and this one's width is 0.85 eV. The lowest zero that is sharp, or has little loss, is the plasmon at 18.49 eV. By axis, the lowest plasmons are: 0.99 eV across c and none under 8 eV (a zero at 1.44 eV is too damped) along c.", "Up to 8 eV, the mean ε₂ of the transitions between bands has local peaks of 4.1 at 2.5 eV, 1.4 at 4.6 eV and 3.6 at 6.6 eV. For light polarised along c, the ε₂ of the transitions between bands first reaches 1 at 1.06 eV. A clear window, in which it stays under 1 just above the plasmon, is looked for only where the plasmon lies under 5 eV.", "Between 0.5 and 5 eV, a small sphere of it in water absorbs with its most prominent peak at 0.83 eV, where its cross-section for each volume is 54 μm² per μm³ and ε is −3.5 + 1.1i for the polarisation that absorbs most. The sphere's plasmon needs ε₁ near −3.5 and a small ε₂.", "From 1.00 eV to 1.43 eV, ε₁ is negative for one polarisation and positive for another. But to count as hyperbolic it has to be larger in size than ε₂ in both, and no such range is 0.05 eV wide. Within that stretch it comes nearest at 1.05 eV, where ε is 0.93 + 0.85i across c and −2.1 + 1.8i along c.", "The remaining notes are on the crystal's structure and ground state.", "By the formula's charges, its Bi has a partly filled s shell, so in the real crystal those ions may split into two valences and open a gap. In our tests BaBiO₃, SrBiO₃ and BiO₂ were metals with one Bi site, but had gaps in lower forms with two."]}, "run_times": {"this_property": ["r²SCAN single point with independent-particle optics (18 atoms, 405 k-points, 147 bands, k·p interpolation between the k-points): 20 s on 16 vCPUs (AMD EPYC)."]}}